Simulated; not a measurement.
{"formula": "Ba8Ge2Si", "space_group": "C2/m", "property": "magnetic ground state among collinear orders", "method": {"name": "r²SCAN", "program": "dft", "known_error": "On insulators without a U in our tests, it told rightly whether a magnet has a net moment or is an antiferromagnet in 124 of 135, missed measured ordered moments by 0.4 μB on average, and gave an order to 9 of 22 that really have none. Its competing phases and elements may have used any of our builds. Put on one zero, their energies agreed within 0.13 meV per atom in nine of ten, but about one magnetic run in fifty ended in another state."}, "notes": ["The moments are spins alone, and a site's is that within a sphere whose radius is about 0.4 of its atom's shortest bond.", "A label such as Ba3 counts that element's sites, in the structure's order."], "caution": "Some of these results are doubtful; see the notes after them.", "values": {"magnetic_order": "antiferromagnetic", "kind_of_order_is_decided_in_this_method": true, "net_moment_μB_per_formula_unit": 0.0, "site_moments_μB": {"Ba3": [0.04, -0.04], "Ba4": [0.09, -0.09]}, "list_of_orders": [{"order": "the ground state's order (spins opposed in all of the Ba1–Ba1 pairs at 4.24 Å, all at 5.64 Å, all at 6.95 Å and half at 7.35 Å)", "energy_meV_per_magnetic_atom": -34}, {"order": "spins opposed in none of the Ba1–Ba1 pairs at 4.24 Å, none at 5.64 Å, all at 6.95 Å and all at 7.35 Å (0.2 μB on Ba)", "energy_meV_per_magnetic_atom": -29}, {"order": "weak moments", "energy_meV_per_magnetic_atom": -25}, {"order": "spins opposed in none of the Ba1–Ba1 pairs at 4.24 Å, all at 5.64 Å, all at 6.95 Å and half at 7.35 Å (0.1 μB on Ba)", "energy_meV_per_magnetic_atom": -16.3}, {"order": "parallel spins (0.2 μB on Ba)", "energy_meV_per_magnetic_atom": 0}]}, "structure": {"cell": {"a": 21.505, "b": 5.648, "c": 7.847, "beta": 101.67}, "sites": [["Ba", "4i", 0.0888, 0, 0.4133], ["Ba", "4i", 0.1614, 0, 0.9593], ["Ba", "4i", 0.2833, 0, 0.6758], ["Ba", "4i", 0.4616, 0, 0.1965], ["Ge", "4i", 0.3055, 0, 0.2675], ["Si", "2a", 0, 0, 0]], "relaxed_in": "r²SCAN", "starting_structure": "a calculated one from the Alexandria database"}, "ground_state": {"method": "r²SCAN", "program": "dft", "energy_above_hull_meV_per_atom": 78}, "notes_on_the_results": {"notes": ["By their coarse meshes of k-points, the list's energies can be several meV off.", "Spins are parallel out to 4.72 Å, and opposed in all of the Ba4–Ba4 pairs at 5.65 Å and in all at 6.80 Å. The spins form alternating (110) layers, 5.5 Å apart.", "This is the lowest state found from 13 collinear starts. The list's distances and energies, per magnetic atom, are from rougher runs with fewer k-points, on the structure relaxed from parallel spins. With the two compared states relaxed and with the full k-points, this state lies 7.2 meV per magnetic atom below the state with weak moments. The list leaves out further states, from −14.8 up. The atoms that count as magnetic here are 1/4 of the Ba.", "In its magnetic order, a distortion shifts atoms by up to 0.01 Å, which is averaged out in the structure that is given.", "In r²SCAN, a gap as narrow as this crystal's is often half the real one, or less."]}}